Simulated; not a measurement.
{"formula": "CeY2N3", "space_group": "P-3m1", "property": "plasma frequency and Fermi velocity", "method": {"name": "r²SCAN", "program": "The DFT code and BoltzTraP2 26.3.1", "known_error": "In our tests on 28 metals, its plasma frequencies missed the measured ones by 13% in the median and were mostly too high, most of all in the magnets Fe and FeSn, at 1.7 and 2.6 times the measured."}, "notes": ["BoltzTraP2 interpolated the bands from 290 irreducible k-points. The sums over the Fermi surface are at 300 K, without spin–orbit coupling. The plasma frequency is Drude's, unscreened. All electrons are taken to have one mean free path λ, which isn't calculated. Correlations that make electrons heavier are left out.", "These are the figures of the magnetic order that is given, and can change much with that order.", "Where Ce's 4f states lie at the Fermi level, their correlation can make the real velocity and plasma frequency far lower.", "The remaining notes are on the crystal's structure and ground state.", "r²SCAN leaves the 4f electron of trivalent Ce at the Fermi level, which can make an insulator a metal. A partly filled 4f shell has several states in r²SCAN, and a calculation can end in one that is up to 0.1 eV per atom above the lowest.", "r²SCAN can give a metal moments that are too large, or that the real one lacks, and can choose the wrong order."], "caution": "The crystal's structure or ground state is in some doubt; see the notes after the results.", "values": {"plasma_frequency_eV": 2.51, "rms_fermi_velocity_1e5_m_per_s": 3.46, "resistivity_times_mean_free_path_1e-16_ohm_m2": 33.8, "lowest_plasma_frequency_eV": 2.41, "highest_plasma_frequency_eV": 2.56, "resistivity_times_mean_free_path_along_best_axis_1e-16_ohm_m2": 30.6, "resistivity_times_mean_free_path_along_worst_axis_1e-16_ohm_m2": 42.5, "spin_polarisation_of_current_percent": -51}, "structure": {"cell": {"a": 3.5, "c": 8.603}, "sites": [["Ce", "1a", 0, 0, 0], ["Y", "2d", "1/3", "2/3", 0.3385], ["N", "1b", 0, 0, 0.5], ["N", "2d", "1/3", "2/3", 0.8292]], "relaxed_in": "r²SCAN", "starting_structure": "a calculated one from the Alexandria database"}, "ground_state": {"method": "r²SCAN", "program": "dft", "energy_above_hull_meV_per_atom": 12, "magnetic_order": "ferromagnetic", "kind_of_order_is_decided_in_this_method": false}, "notes_on_the_results": {"notes": ["The plasma frequency is 2.56 eV in the ab plane and 2.41 along c, with a root mean square of 2.51.", "The resistivity times λ is 30.6 × 10⁻¹⁶ Ω m² in the ab plane and 42.5 along c, with a harmonic mean of 33.8.", "The mean plasma frequency is 1.24 eV for the majority spin and 2.18 eV for the minority spin, which add in squares. In these sums the two spins have 0.24 and 0.07 states per eV and atom, with root-mean-square velocities of 1.95 and 6.26 × 10⁵ m/s. With one relaxation time, the current's spin polarisation is 51%, in favour of the minority spin.", "The remaining notes are on the crystal's structure and ground state.", "The magnetic order is undecided, since the lowest states are too close to rank with confidence."]}, "run_times": {"this_property": ["r²SCAN single point with band energies, 3 runs (6 atoms, 1,152 k-points, spin-polarised): from 7 s (bands at 96 k-points) to 18 s (bands at 320 k-points) on 16 vCPUs (Intel Xeon), summing to 41 s.", "BoltzTraP2, band interpolation and Boltzmann transport, 2 runs (6 atoms, 4 bands): 4 s (96 irreducible k-points) and 5 s (290 irreducible k-points) on 4 vCPUs (Intel Xeon).", "Together these used 12 vCPU-minutes."]}}